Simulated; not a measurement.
{"formula": "La6P3OS2", "space_group": "C2/m", "property": "orbital make-up of the electronic states", "method": {"name": "r²SCAN+rVV10, with Löwdin's projections of the states", "program": "our DFT code", "known_error": "In our tests on 61 crystals, our DFT code and VASP agreed within 0.05 eV on a centre and 1 point on a share nine times in ten, but another choice of orbitals often changes a share by 10 to 60% of itself, and typically moves a centre by 0.1 eV, or by 0.3 for an early metal's d and 0.7 for a metal's p."}, "notes": ["Our DFT code projects the states on free atoms' orbitals, made orthogonal by Löwdin's method, and our own script averages over energy, so counts and shares are approximate.", "A shell's centre is the mean energy of the middle 80% of its filled states, over all its element's atoms, and its marks are the means around their 10% and 90% points. Its count includes its share of the bonds, so a formally empty shell has one too.", "What a shell has below the lowest energy that is counted, as in the 2s bands of N, O and F, is left out, so its count can be short.", "Energies are from the Fermi level, and states are counted down to −12 eV. A shell may have gaps between its marks, so its centre is a mean and needn't be a level. Weight in a distant band can pull a mark far out, and the centre too.", "Densities of states are of both spins, and are converged to about 5%, except beside narrow peaks and in dips. Those at the Fermi level are averaged over about 0.1 eV, so beside a steep edge they take in its tail.", "The rest of the states lies in shells that aren't named, such as most elements' outer s, or in no orbital, as between the atoms. Most metals' empty p shells aren't projected on, so their neighbours' counts and shares take in part of that weight.", "The d shell of La is wide enough to take in part of the neighbours' states, so its weight in the filled states and at the Fermi level can be too high.", "The f shell of La is empty in the free atom, so its count is mixed in from other states, and its weight in the filled states and at the Fermi level depends much on the projection."], "values": {"filled_shells": {"La 5d": {"electrons_per_atom": 1.9, "centre_eV": -2.94, "lower_mark_eV": -6.8, "upper_mark_eV": -0.4}, "La 4f": {"electrons_per_atom": 0.2, "centre_eV": -2.43, "lower_mark_eV": -5.1, "upper_mark_eV": -0.2}, "P 3p": {"electrons_per_atom": 3.7, "centre_eV": -2.51, "lower_mark_eV": -3.3, "upper_mark_eV": -2.1}, "O 2p": {"electrons_per_atom": 4.9, "centre_eV": -4.31, "lower_mark_eV": -4.6, "upper_mark_eV": -3.6}, "S 3p": {"electrons_per_atom": 4.5, "centre_eV": -4.47, "lower_mark_eV": -4.9, "upper_mark_eV": -3.3}}, "states_at_the_fermi_level_per_eV_per_atom": 0.35, "mean_states_per_eV_per_atom_in_ranges_from_the_fermi_level": {"−1.5 to 0 eV": 0.17, "−0.3 to 0 eV": 0.32, "0 to 0.3 eV": 0.36, "0 to 1.5 eV": 0.63}, "shares_at_the_fermi_level_percent": {"La 5d": 73, "La 4f": 13, "P 3p": 5, "S 3p": 3, "O 2p": 1, "the rest": 5}, "states_at_the_fermi_level_per_eV_per_atom_of_its_element": {"La 5d": 0.51, "La 4f": 0.092, "P 3p": 0.075, "O 2p": 0.049, "S 3p": 0.054}}, "structure": {"cell": {"a": 17.93, "b": 4.153, "c": 8.245, "beta": 102.53}, "sites": [["La", "4i", 0.1579, 0, 0.5766], ["La", "4i", 0.1659, 0, 0.0868], ["La", "4i", 0.4979, 0, 0.7323], ["P", "2a", 0, 0, 0], ["P", "4i", 0.331, 0, 0.6638], ["O", "2c", 0, 0, 0.5], ["S", "4i", 0.3352, 0, 0.1678]], "relaxed_in": "r²SCAN+rVV10", "starting_structure": "a calculated one from the Alexandria database"}, "ground_state": {"method": "r²SCAN+rVV10", "program": "our DFT code", "energy_above_hull_meV_per_atom": 80, "magnetic_order": "none"}, "notes_on_the_results": {"notes": ["Within 1.5 eV of the Fermi level the density of states, per eV and atom and averaged over about 0.1 eV, is highest (1.09) at the upper end of that range. Unaveraged, it is under 0.002, as in a gap or a very light band, from about −1.72 to −1.37 eV."]}, "run_times": {"this_property": ["Our DFT code, r²SCAN+rVV10 single point with density of states (12 atoms, 405 k-points, 2,048-point k-mesh for the density of states): 1.7 min on 16 vCPUs (AMD EPYC)."]}}